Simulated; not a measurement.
{"material": "amorphous In₇₁Sn₂₉ oxide", "nominal_atomic_percent": {"In": 26.84, "O": 62.19, "Sn": 10.96}, "how_its_cells_were_made": "The learned potential PET-MAD-S 1.6 cooled 6 melts of about 100 atoms (starting temperature 3400 to 4100 K) at 75 to 260 K/ps, with its pressure corrected to DFT's, to 45% of their starting temperature, and then to 300 K in a few ps. VASP, in r²SCAN+rVV10 without spin, then relaxed each glass's atoms and volume at 0 K. Springs kept the hot anions from pairing. So fast a quench leaves more disorder than a real glass has, and the composition may really crystallise or unmix.", "cell": "Number 2 of 6. One cell's values scatter about the glass's.", "atoms_in_the_cell": {"In": 28, "O": 64, "Sn": 11}, "structure": {"method": "A learned potential's quench, last relaxed in r²SCAN+rVV10 by our DFT code.", "cubic_cell_side_angstrom": 11.015, "positions_angstrom": {"In": [[4.28, 9.17, 3.24], [8.63, 8.35, 7.3], [6.86, 8.23, 4.43], [0.81, 3.21, 3.67], [8.84, 8.83, 10.52], [0.36, 6.32, 0.75], [6.0, 4.69, 0.24], [7.34, 2.88, 3.6], [5.61, 7.08, 8.66], [5.95, 8.16, 0.73], [9.58, 5.78, 4.27], [3.89, 0.87, 1.56], [9.8, 8.68, 2.71], [0.47, 5.69, 6.85], [4.07, 2.08, 4.4], [6.59, 0.11, 5.84], [9.95, 0.24, 8.8], [9.1, 2.88, 6.81], [1.6, 1.49, 6.82], [2.81, 0.99, 9.63], [1.51, 10.37, 3.85], [8.58, 5.48, 9.16], [3.97, 9.91, 6.71], [6.9, 0.04, 2.02], [5.35, 5.43, 3.25], [0.66, 8.74, 6.62], [0.01, 3.22, 9.72], [9.05, 3.75, 1.19]], "O": [[9.84, 3.97, 3.07], [8.93, 10.62, 2.99], [8.07, 1.5, 5.1], [6.22, 6.35, 4.95], [10.18, 9.84, 7.38], [10.11, 5.01, 10.78], [8.42, 7.33, 3.45], [10.47, 1.38, 6.33], [7.71, 9.21, 1.16], [10.97, 1.22, 3.59], [10.83, 9.5, 4.66], [7.47, 3.87, 7.79], [4.94, 5.42, 7.2], [3.47, 5.7, 4.25], [10.21, 10.7, 10.85], [8.31, 1.77, 1.82], [4.43, 8.37, 5.23], [10.8, 2.45, 0.72], [0.38, 10.16, 2.05], [5.61, 1.69, 2.79], [5.67, 3.69, 4.77], [6.78, 1.1, 7.77], [8.21, 9.67, 5.6], [2.47, 5.2, 7.16], [7.07, 4.48, 2.18], [8.11, 9.96, 8.97], [9.25, 7.41, 9.12], [0.8, 1.38, 8.85], [6.75, 6.48, 10.49], [0.87, 7.24, 8.19], [10.3, 4.33, 7.97], [2.28, 0.08, 0.44], [6.07, 9.46, 7.21], [5.33, 3.74, 9.47], [1.68, 9.54, 9.32], [2.32, 8.42, 3.05], [7.79, 3.84, 10.5], [9.95, 7.01, 6.11], [5.48, 7.47, 2.58], [4.64, 0.73, 5.84], [10.42, 8.17, 0.65], [7.33, 6.56, 7.52], [1.92, 4.22, 10.16], [4.15, 10.85, 8.63], [5.48, 8.78, 9.86], [9.1, 2.12, 8.94], [1.95, 7.65, 0.2], [3.07, 2.47, 8.07], [1.78, 7.32, 5.56], [8.37, 4.31, 5.31], [6.45, 0.9, 10.48], [6.19, 10.1, 3.88], [3.33, 0.1, 3.45], [2.16, 2.5, 5.16], [5.03, 10.09, 1.4], [0.6, 5.04, 4.77], [3.71, 7.95, 7.69], [1.96, 10.45, 6.17], [10.94, 6.89, 2.87], [3.85, 6.14, 9.62], [2.63, 2.66, 2.59], [3.73, 2.31, 0.07], [4.37, 4.92, 1.43], [1.58, 5.14, 2.0]], "Sn": [[2.46, 7.65, 9.26], [6.66, 4.94, 6.26], [3.53, 4.32, 8.63], [10.16, 0.79, 1.69], [3.65, 6.62, 6.07], [9.61, 0.1, 4.94], [1.74, 6.55, 3.64], [6.11, 10.53, 8.99], [1.03, 9.55, 0.22], [6.98, 2.43, 9.24], [2.77, 3.84, 0.98]]}}, "density": {"method": "The volume that VASP's r²SCAN+rVV10 gave after the learned potential's quench.", "known_error": "It was 4% from the measured density (root mean square) in 45 oxide glasses and dense films.", "g_per_cm3": 6.89}, "thermal_conductivity": {"method": "Calculated by the harmonic theory of Allen and Feldman, in r²SCAN+rVV10 without spin, by our plane-wave PAW DFT code. That relaxed the cell's atoms again at its volume, to 0.003 eV/Å, and found its force constants by perturbation theory, at 500 eV and Γ. They were interpolated to 4×4×4 wavevectors, with the long-ranged forces of the Born charges. A mode's diffusivity sums its couplings to the others by the heat flux, and we gave that sum's delta function a Gaussian's standard deviation of 0.99 meV, which is four spacings of the lower half of the modes. The modes have Bose–Einstein statistics, and the structure is frozen at every temperature. Anharmonicity, the long free paths of sound waves, any electrons' heat and a film's interfaces are left out.", "known_error": "It usually reads low, and it failed its check on films. For about 55 bulk oxide glasses at room temperature, it gave a median 0.8 of the measured value, and 0.65 to 1.1 for eight in ten. About a quarter of those were measured as diffusivities, which we multiplied by our own heat capacities. For 19 oxide and nitride films the median was 0.8 too, but that range was 0.5 to 1.6, and it predicted the changes between one laboratory's films no better than assuming none. In–Zn and In–Ga–Zn oxides read 0.45 to 0.75, and no oxide of Hf or Zr could be checked. Other temperatures are nearly unchecked, and the cold values can be much lower still, as Si₃N₄'s was at 100 K.", "at_300_k_w_per_m_k": 0.804, "along_x_y_and_z_at_300_k_w_per_m_k": [0.817, 0.789, 0.806], "by_temperature_w_per_m_k": {"100 K": 0.432, "150 K": 0.58, "200 K": 0.684, "250 K": 0.755, "300 K": 0.804, "400 K": 0.863, "500 K": 0.894, "600 K": 0.913}}, "dielectric_response": {"method": "Perturbation theory in r²SCAN+rVV10 by our DFT code, on a shifted 2×2×2 mesh, with the ions' part from the harmonic modes at Γ. One soft mode can dominate that part in a cell.", "known_error": "These weren't themselves checked against measurements. In 356 oxide cells both constants were a median 2% above those of a method in VASP, whose static constant erred by about 25% against measured oxides. That one was 1.6 to 1.8 times too high for five of nine films with much La or Zr, and only 0.4 to 0.6 of the four highest measured constants, those of Nb₂O₅, SrTa₂O₆, LaLuO₃ and a bismuth borate.", "electronic_dielectric_constant": 4.49, "static_dielectric_constant": 15.7, "mean_born_charges_e": {"In": 3.32, "O": -2.15, "Sn": 4.04}}, "notes_on_the_results": {"remarks": ["4 of the 6 melts showed Bragg peaks at first, and ended amorphous only when cooled again, faster."]}, "run_times": ["r²SCAN+rVV10 relaxation, perturbation theory with a field and Allen–Feldman sums in our DFT code (103 atoms): 753 s on 16 vCPUs (AMD EPYC)."]}